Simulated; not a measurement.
{"formula": "Li2Ga3SbO8", "space_group": "R-3m", "property": "band gap", "method": {"name": "HSE06, without phonons or spin–orbit coupling, but for the values that name the coupling", "program": "dft", "known_error": "In our tests on crystals other than halides to which it gave 4 to 6 eV, HSE06 missed 14 measured band gaps by 0.4 eV on average, nearly always too narrow, and 28 edges of absorption by as much, either way."}, "notes": ["The change that spin–orbit coupling makes to the gap is from HSE06 made self-consistent with it.", "Coordinates of k are in the reciprocal axes of the conventional cell."], "structure": {"cell": {"a": 5.877, "c": 14.786}, "sites": [["Li", "6c", 0, 0, 0.3681], ["Ga", "9d", 0.5, 0, 0.5], ["Sb", "3a", 0, 0, 0], ["O", "6c", 0, 0, 0.2325], ["O", "18h", 0.1525, 0.8475, 0.0848]], "relaxed_in": "r²SCAN", "starting_structure": "a calculated one, made by putting other elements into a structure from the Materials Project or the Crystallography Open Database and relaxing it with the learned potential PET-OMat"}, "values": {"band_gap_eV": 4.72, "gap_type": "indirect", "valence_top_at": "zone-boundary point k = (0, 0, 1.5)", "conduction_bottom_at": "Γ", "least_direct_gap_eV": 4.78, "least_direct_gap_at": "Γ", "band_gap_with_spin_orbit_eV": 4.72, "least_direct_gap_with_spin_orbit_eV": 4.78}, "ground_state": {"method": "r²SCAN", "program": "dft", "energy_above_hull_meV_per_atom": 20, "band_gap_eV": 3.67, "band_gap_with_spin_orbit_eV": 3.67, "magnetic_order": "none"}, "run_times": {"this_property": ["HSE06 single point with band energies, 2 runs (14 atoms): 7 s (3×3×3 k-mesh, bands at 1 k-point) and 12 s (50 k-points, bands at 2 k-points) on 16 vCPUs.", "HSE06+SOC single point with band energies (14 atoms, 3×3×3 k-mesh, bands at 1 k-point): 50 s on 16 vCPUs (AMD EPYC).", "Together these used 18 vCPU-minutes."]}}